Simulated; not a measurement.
{"material": "amorphous SiO₂/largely crystalline HfO₂ with an oxide layer of 50% Eu and 50% Lu, at 10.9×10¹⁴ cations/cm²", "family": "thinner and thicker dipole layers between amorphous silica and largely crystalline hafnia", "design": {"dopant": "Eu", "codopant": "Lu", "share": 50, "cations": 12}, "added_cations_1e14_per_cm2": {"Eu": 5.44, "Lu": 5.44}, "method": "Learned potentials made this structure. NEP89 quenched the two films, and PET-MAD relaxed them, and then, with every mass set to 25 u, melted the middle of the stack at 5000 K, held it at 3200 K for 4.5 ps, cooled it to 1400 K in 9 ps and then to 100 K, and relaxed it. r²SCAN in VASP at 420 eV (PAW, Γ point, dipole correction) then relaxed it for up to 12 steps, towards 0.12 eV/Å. Atoms tagged 0 stayed where the potentials put them, and those tagged 2 moved as one body. A threshold shift is the vacuum step of a blank, which is the same stack with a layer of HfO₂, less this stack's. The learned potential is poor for open 4f shells, so it melted Y in place of Eu, and only the DFT relaxation tells the two apart. There Eu is trivalent, with its 4f electrons held in the core, so their levels are left out of the gap. Our DFT code has no PAW file of Eu, Gd or Yb with 4f in the core, so VASP calculated these cells. The undoped ones are our DFT code's. The blank's layer has as many cations as this one. What HSE06 adds to the blank is taken from a blank with eight. No cell was tested for whether bonds still join the silica to the hafnia.", "check_against_measurements": "At this dose the method failed its check. With La, Al and Y, mean shifts from the blank were 0.37 V off, where predicting no shift gives 0.29, though the three came out in the measured order. From the stack with no layer, which wasn't the check's zero, they were 0.20 V off. The measured values were interpolated or scaled from other doses, and the other elements and quantities are unchecked at this one. No measured shift was compared for Eu. No measured shift was compared for Lu.", "limits": "There is no silicon channel, gate metal or fixed charge, and the layer was put at the interface by hand. The potentials have no explicit long-range electrostatics. PET-MAD's energies favour large dipoles more than r²SCAN's do, so it probably exaggerates differences between layers. The slab's free faces can set its gap. The melt's height is fixed by an assumed volume for each oxide, which the added thickness mostly repeats.", "note": "This is one small glass. Its step scatters from glass to glass by 0.6 to 1.2 V, depending on the layer, so only the mean of many is a prediction. A state's shares are of its weight inside VASP's PAW spheres, and another division would give other shares.", "zero_of_the_shifts": "The blank only adds HfO₂ to HfO₂, which should shift nothing, yet its vacuum step lies 0.41 ± 0.05 V from that of the stack with no layer, for an unknown cause. So the zero of these shifts is unsure by about that much, and those from the blank were mostly more negative than the measured ones.", "threshold_shift_of_all_cells_V": {"mean": -0.545, "standard_error": 0.083, "cells": 128, "mean_from_the_stack_with_no_layer": -0.135}, "r2SCAN": {"vacuum_step_hafnia_less_silica_eV": -0.837, "slab_gap_eV": 4.06, "highest_filled_state_shares": {"Si": 0.0, "O": 0.86, "Hf": 0.03, "Eu": 0.05, "Lu": 0.06}, "lowest_empty_state_shares": {"Si": 0.01, "O": 0.22, "Hf": 0.63, "Eu": 0.09, "Lu": 0.06}, "threshold_shift_V": -0.925, "largest_force_left_eV_per_angstrom": 0.855, "dopants": {"Eu": {"effective_coordination_number": 5.63, "oxygen_bond_angstrom": 2.33, "share_of_its_oxygens_on_Si": 0.5, "share_of_its_oxygens_on_Hf": 0.43}, "Lu": {"effective_coordination_number": 4.51, "oxygen_bond_angstrom": 2.147, "share_of_its_oxygens_on_Si": 0.59, "share_of_its_oxygens_on_Hf": 0.27}}, "Si_O_Si_bridges": 37, "oxygens_on_one_Si": 22, "O_O_bonds": 0}, "structure_from_the_learned_potentials": {"cell_angstrom": [10.5, 10.5, 30.0], "elements": "Si O O Si O O O O O O O O O O Si O O O O Si O Si O Si O O O Si O O Si O Si Si O O O O O Si O O Si Si Si Si Si O O O O O O Si Si O O O Si Si Si Si O O O O O O Si Si O O O O Hf O O Hf Hf O O Hf O O O O O Hf Hf O O Hf Hf O O Hf O O O O O Hf O O O Hf Hf Hf O O Hf O O O Hf O O O O O O O O Hf O Hf Hf Hf Hf O O O O O O O O Hf Hf Hf Hf O O O O O O O O O O O Eu Eu O Eu O Lu Eu O O Eu O Lu Lu Lu Lu Lu O O O O O Eu", "tags": "100111110011010010000000101011011001100100010100000110010011110011111001221221222221111112221121211121212221121212221122112211212111221212221111111111111111111111111111111111", "positions_angstrom": [[5.52, 5.51, 9.629], [6.033, 1.217, 6.052], [3.886, 8.082, 8.368], [3.97, 8.415, 16.993], [4.57, 1.719, 11.926], [10.443, 2.099, 11.814], [9.651, 0.518, 9.844], [6.317, 4.141, 10.28], [4.447, 2.524, 7.779], [1.002, 2.716, 5.016], [2.41, 0.141, 11.879], [5.943, 3.543, 13.889], [8.086, 0.843, 7.738], [1.724, 7.69, 9.645], [3.244, 1.565, 8.309], [6.092, 9.52, 7.585], [8.3, 2.76, 14.68], [9.304, 9.105, 7.787], [6.905, 5.936, 5.781], [1.547, 9.244, 5.619], [5.449, 5.414, 8.031], [9.769, 4.477, 8.248], [0.288, 3.91, 7.148], [2.596, 6.413, 5.742], [2.469, 6.449, 12.209], [10.462, 9.365, 5.34], [7.767, 9.25, 9.737], [6.982, 0.121, 6.755], [5.184, 8.797, 15.963], [0.33, 6.255, 16.49], [2.14, 1.703, 5.63], [7.932, 2.145, 11.088], [6.593, 8.456, 10.544], [4.805, 9.402, 8.556], [7.857, 9.764, 5.686], [8.681, 3.457, 8.96], [2.398, 2.959, 12.116], [8.753, 5.523, 7.558], [1.642, 5.239, 5.144], [3.057, 1.517, 11.427], [5.622, 3.816, 5.88], [9.032, 7.354, 5.724], [8.516, 5.862, 5.994], [6.69, 2.475, 14.875], [4.952, 2.414, 6.228], [9.533, 5.541, 12.232], [9.152, 8.893, 6.152], [4.192, 6.049, 5.723], [2.104, 0.169, 5.078], [2.278, 7.878, 5.037], [9.487, 4.816, 5.133], [2.846, 1.879, 9.832], [8.489, 4.761, 11.286], [5.515, 5.344, 6.396], [2.284, 7.912, 8.12], [5.264, 9.336, 10.11], [2.138, 6.531, 7.297], [2.01, 1.713, 7.266], [8.703, 10.201, 8.815], [0.838, 3.124, 12.665], [9.227, 1.136, 11.315], [7.903, 3.596, 10.357], [3.814, 0.082, 8.146], [1.738, 9.137, 7.223], [0.21, 5.046, 9.404], [8.944, 5.347, 13.73], [6.937, 8.504, 12.092], [0.734, 2.916, 14.27], [3.559, 6.618, 13.454], [0.465, 4.179, 5.558], [3.65, 2.209, 5.281], [6.269, 6.893, 10.055], [7.281, 10.177, 24.918], [2.034, 3.166, 24.935], [7.34, 8.42, 20.847], [2.034, 10.171, 24.923], [4.477, 6.663, 24.984], [1.848, 8.465, 20.815], [5.906, 3.166, 23.444], [9.721, 3.17, 24.981], [7.281, 3.174, 24.911], [0.661, 10.172, 23.452], [9.723, 6.673, 24.975], [0.81, 8.373, 19.096], [1.212, 3.265, 21.009], [8.039, 0.012, 17.434], [6.11, 2.972, 21.34], [2.079, 5.184, 20.849], [5.1, 3.118, 19.74], [2.033, 6.673, 24.934], [4.477, 3.161, 24.979], [0.663, 3.173, 23.46], [10.02, 6.757, 18.636], [6.486, 0.881, 14.656], [10.046, 4.921, 23.166], [4.841, 10.314, 19.612], [2.07, 8.419, 22.972], [0.76, 10.193, 21.311], [6.074, 10.204, 21.317], [1.411, 3.576, 17.049], [7.318, 8.421, 22.967], [0.084, 3.341, 18.768], [10.044, 8.422, 23.16], [9.374, 2.814, 17.118], [2.073, 4.924, 22.979], [8.576, 8.422, 24.549], [3.325, 1.414, 24.557], [7.563, 1.399, 20.798], [0.825, 1.404, 19.092], [7.319, 4.929, 22.962], [1.953, 1.268, 20.759], [4.476, 10.164, 24.982], [3.277, 7.041, 20.452], [9.722, 10.172, 24.974], [8.572, 1.421, 24.546], [7.316, 1.422, 22.96], [6.188, 1.408, 19.242], [6.082, 6.772, 21.286], [10.045, 1.424, 23.162], [4.79, 1.414, 23.16], [3.229, 10.002, 20.768], [0.326, 0.236, 16.48], [4.795, 4.918, 23.169], [3.325, 8.413, 24.557], [3.868, 4.668, 20.082], [5.029, 6.476, 19.627], [8.573, 4.921, 24.549], [8.726, 8.615, 13.169], [5.907, 10.167, 23.449], [9.26, 8.141, 17.396], [9.179, 4.898, 18.585], [7.772, 5.171, 16.237], [2.069, 1.426, 22.972], [4.793, 8.415, 23.166], [0.338, 8.56, 13.647], [7.283, 6.672, 24.928], [8.826, 2.492, 19.749], [0.664, 6.672, 23.457], [5.912, 6.668, 23.454], [3.328, 4.914, 24.562], [7.591, 3.881, 17.682], [5.928, 8.448, 19.326], [1.159, 5.27, 19.062], [0.85, 6.708, 21.369], [8.485, 10.148, 20.445], [3.028, 5.826, 14.77], [4.99, 5.88, 13.076], [8.984, 10.447, 12.337], [2.504, 8.093, 16.377], [3.287, 0.853, 15.065], [4.074, 5.158, 10.292], [3.572, 8.271, 13.454], [2.397, 5.753, 16.806], [1.735, 8.582, 12.052], [7.477, 7.589, 14.506], [4.666, 10.185, 14.133], [8.852, 9.54, 14.997], [1.705, 1.733, 15.922], [9.832, 10.164, 18.691], [4.281, 6.917, 17.718], [3.856, 9.637, 18.046], [9.876, 4.397, 15.518], [9.659, 7.1, 11.897], [8.852, 0.973, 15.8], [7.419, 8.73, 16.389], [6.877, 5.633, 14.332], [4.8, 3.839, 12.118], [1.933, 5.642, 10.334], [0.46, 4.67, 12.207], [3.643, 1.741, 19.714], [8.726, 7.371, 19.988], [6.088, 4.684, 18.816], [6.403, 2.795, 16.471], [0.417, 8.537, 15.791]]}, "structure_after_r2SCAN": {"cell_angstrom": [10.5, 10.5, 30.0], "elements": "Si O O Si O O O O O O O O O O Si O O O O Si O Si O Si O O O Si O O Si O Si Si O O O O O Si O O Si Si Si Si Si O O O O O O Si Si O O O Si Si Si Si O O O O O O Si Si O O O O Hf O O Hf Hf O O Hf O O O O O Hf Hf O O Hf Hf O O Hf O O O O O Hf O O O Hf Hf Hf O O Hf O O O Hf O O O O O O O O Hf O Hf Hf Hf Hf O O O O O O O O Hf Hf Hf Hf O O O O O O O O O O O Eu Eu O Eu O Lu Eu O O Eu O Lu Lu Lu Lu Lu O O O O O Eu", "tags": "100111110011010010000000101011011001100100010100000110010011110011111001221221222221111112221121211121212221121212221122112211212111221212221111111111111111111111111111111111", "positions_angstrom": [[5.474, 5.608, 9.605], [6.033, 1.217, 6.052], [3.886, 8.082, 8.368], [3.957, 9.266, 16.723], [4.453, 2.09, 11.945], [10.35, 2.234, 11.853], [9.695, 0.672, 9.757], [6.267, 4.303, 10.348], [4.447, 2.524, 7.779], [1.002, 2.716, 5.016], [2.379, 0.429, 11.971], [6.0, 4.167, 13.656], [8.086, 0.843, 7.738], [1.684, 7.768, 9.601], [3.244, 1.565, 8.309], [6.092, 9.52, 7.585], [8.331, 3.375, 14.359], [9.304, 9.105, 7.787], [6.905, 5.936, 5.781], [1.547, 9.244, 5.619], [5.449, 5.414, 8.031], [9.769, 4.477, 8.248], [0.288, 3.91, 7.148], [2.596, 6.413, 5.742], [2.369, 6.688, 12.164], [10.462, 9.365, 5.34], [7.818, 9.34, 9.766], [6.982, 0.121, 6.755], [5.15, 9.655, 15.702], [0.266, 7.012, 16.372], [2.14, 1.703, 5.63], [7.884, 2.293, 11.059], [6.672, 8.449, 10.502], [4.805, 9.402, 8.556], [7.857, 9.764, 5.686], [8.618, 3.521, 8.959], [2.224, 3.243, 11.989], [8.753, 5.523, 7.558], [1.642, 5.239, 5.144], [2.954, 1.796, 11.414], [5.622, 3.816, 5.88], [9.032, 7.354, 5.724], [8.516, 5.862, 5.994], [6.726, 3.087, 14.644], [4.952, 2.414, 6.228], [9.565, 5.928, 11.972], [9.152, 8.893, 6.152], [4.192, 6.049, 5.723], [2.104, 0.169, 5.078], [2.278, 7.878, 5.037], [9.487, 4.816, 5.133], [2.8, 1.946, 9.798], [8.531, 4.961, 11.193], [5.515, 5.344, 6.396], [2.284, 7.912, 8.12], [5.327, 9.341, 10.106], [2.138, 6.531, 7.297], [2.01, 1.713, 7.266], [8.745, 10.246, 8.805], [0.713, 3.299, 12.695], [9.178, 1.289, 11.212], [7.852, 3.76, 10.362], [3.814, 0.082, 8.146], [1.738, 9.137, 7.223], [0.224, 4.986, 9.427], [8.846, 6.308, 13.387], [7.083, 8.236, 12.026], [0.65, 3.083, 14.305], [3.457, 7.048, 13.348], [0.465, 4.179, 5.558], [3.65, 2.209, 5.281], [6.314, 6.955, 9.907], [7.251, 11.126, 24.54], [2.003, 4.115, 24.558], [7.304, 9.338, 20.504], [2.003, 11.119, 24.546], [4.447, 7.612, 24.607], [1.873, 9.362, 20.436], [5.876, 4.115, 23.066], [9.691, 4.119, 24.604], [7.251, 4.122, 24.534], [0.631, 11.12, 23.074], [9.692, 7.622, 24.598], [0.805, 9.182, 18.736], [1.242, 4.154, 20.665], [8.147, 0.965, 17.076], [6.074, 3.916, 20.969], [2.107, 6.107, 20.525], [5.114, 4.022, 19.341], [2.003, 7.622, 24.556], [4.447, 4.11, 24.602], [0.633, 4.121, 23.083], [9.924, 7.568, 18.437], [6.416, 1.511, 14.444], [10.016, 5.87, 22.788], [4.839, 11.234, 19.249], [2.039, 9.367, 22.594], [0.771, 11.112, 20.905], [6.009, 11.155, 20.962], [1.437, 4.387, 16.853], [7.288, 9.369, 22.589], [0.082, 4.225, 18.516], [10.014, 9.371, 22.782], [9.419, 3.639, 16.844], [2.042, 5.872, 22.601], [8.546, 9.37, 24.171], [3.295, 2.362, 24.179], [7.527, 2.299, 20.474], [0.965, 2.307, 18.687], [7.289, 5.877, 22.585], [1.997, 2.172, 20.404], [4.446, 11.112, 24.604], [3.285, 7.908, 20.121], [9.692, 11.12, 24.597], [8.542, 2.37, 24.168], [7.286, 2.37, 22.582], [6.211, 2.327, 18.887], [6.033, 7.71, 20.947], [10.015, 2.373, 22.784], [4.76, 2.363, 22.783], [3.235, 10.903, 20.396], [0.394, 0.905, 16.327], [4.765, 5.866, 22.791], [3.295, 9.362, 24.18], [3.823, 5.559, 19.589], [5.046, 7.326, 19.289], [8.543, 5.87, 24.171], [8.725, 8.859, 13.193], [5.877, 11.116, 23.072], [9.06, 8.939, 17.246], [9.116, 5.701, 18.337], [7.83, 5.786, 15.816], [2.039, 2.374, 22.594], [4.763, 9.364, 22.789], [0.209, 8.74, 13.6], [7.253, 7.621, 24.55], [8.921, 3.251, 19.486], [0.634, 7.62, 23.079], [5.882, 7.616, 23.077], [3.298, 5.863, 24.184], [7.623, 4.618, 17.324], [5.936, 9.384, 18.965], [1.08, 6.125, 18.828], [0.865, 7.638, 21.016], [8.442, 11.041, 20.232], [2.985, 6.287, 14.7], [4.876, 6.338, 12.921], [8.882, 10.508, 12.094], [2.529, 8.855, 16.099], [3.259, 1.668, 14.888], [4.009, 5.35, 10.266], [3.429, 8.678, 13.261], [2.406, 6.508, 16.759], [1.494, 8.799, 11.857], [7.39, 8.248, 14.601], [4.489, 10.899, 13.798], [8.879, 10.239, 14.737], [1.846, 2.366, 16.132], [9.832, 11.078, 18.479], [4.335, 7.805, 17.46], [3.782, 10.529, 17.733], [9.968, 5.154, 15.171], [10.114, 7.295, 11.39], [9.12, 1.723, 15.427], [7.348, 9.718, 16.159], [6.805, 6.364, 13.978], [4.637, 4.219, 12.136], [1.841, 5.795, 10.372], [0.303, 4.874, 12.421], [3.672, 2.631, 19.351], [8.704, 8.212, 19.828], [6.122, 5.555, 18.446], [6.398, 3.533, 16.202], [0.362, 9.207, 15.705]]}, "run_times": ["melt and quench of 2 cells with the learned potential PET-MAD, 64 runs (174 atoms): 2,977 to 5,186 s each on 4 vCPUs (AMD EPYC, Intel Xeon).", "r²SCAN relaxation in VASP, 128 runs (174 atoms): 2,202 to 7,858 s each on 16 vCPUs (AMD EPYC, Intel Xeon).", "HSE06 single point in VASP, 4 runs (174 atoms): 1,638 to 2,605 s each on 16 vCPUs (AMD EPYC, Intel Xeon)."]}